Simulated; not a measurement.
{"formula": "C18H17ClFNOS", "space_group": "P2_1", "property": "Bader charges", "method": {"name": "r²SCAN+rVV10, with Bader's analysis of the density", "program": "our DFT code", "known_error": "In our tests on over 100 crystals, our DFT code's and VASP's mean charges of an element differed by 0.01 e in the median, and by about 0.3 e at most, in perchlorates, where our DFT code's match a calculation with all the electrons."}, "notes": ["Sites are numbered by element in the order of the structure's list, and are given only where an element's atoms differ by 0.05 e or more.", "A Bader charge is not an oxidation state: in a salt it's usually smaller, and in an alloy it also counts how the atoms share the space.", "Our own script averages the atoms' charges, and gives any maximum of the density on a bond between two like atoms of a non-metal or metalloid to those atoms.", "The remaining notes are on the crystal's structure and ground state.", "In a crystal of molecules, the gap in r²SCAN+rVV10 was typically 35 to 45% narrower than by G₀W₀ in our tests."], "values": {"mean_charges_e": {"C": 0.11, "H": 0.08, "O": -1.23, "N": -1.24, "S": 0.0, "Cl": -0.23, "F": -0.69}, "charges_of_unlike_sites_e": {"C1": -0.05, "C2": -0.05, "C3": -0.05, "C4": -0.05, "C5": 0.41, "C6": -0.04, "C7": -0.02, "C8": 0.01, "C9": -0.1, "C10": -0.01, "C11": 0.42, "C12": -0.01, "C13": 0.53, "C14": -0.11, "C15": 0.02, "C16": 1.0, "C17": 0.0, "C18": 0.09, "H1": 0.05, "H2": 0.06, "H3": 0.06, "H4": 0.09, "H5": 0.07, "H6": 0.04, "H7": 0.05, "H8": 0.04, "H9": 0.05, "H10": 0.04, "H11": 0.06, "H12": 0.06, "H13": 0.44, "H14": 0.08, "H15": 0.12, "H16": 0.05, "H17": 0.04}, "mean_basin_volumes_Å3": {"C": 9.7, "H": 6.4, "O": 19.4, "N": 13.2, "S": 26.0, "Cl": 28.3, "F": 16.6}}, "structure": {"cell": {"a": 9.774, "b": 8.475, "c": 10.398, "beta": 111.17}, "sites": [["C", "2a", -0.006, 0, 0.2584], ["C", "2a", 0.0349, 0.8037, 0.4838], ["C", "2a", 0.1023, 0.3099, 0.6222], ["C", "2a", 0.1213, 0.4093, 0.7337], ["C", "2a", 0.1318, 0.9942, 0.3647], ["C", "2a", 0.1502, 0.8949, 0.478], ["C", "2a", 0.1645, 0.0925, 0.991], ["C", "2a", 0.1779, 1.0017, 0.8846], ["C", "2a", 0.2233, 0.6128, 0.2774], ["C", "2a", 0.2369, 0.4889, 0.3898], ["C", "2a", 0.2467, 0.1713, 0.2429], ["C", "2a", 0.2581, 0.0695, 0.127], ["C", "2a", 0.2864, 0.8881, 0.9156], ["C", "2a", 0.3727, 0.4065, 0.1776], ["C", "2a", 0.3732, 0.2909, 0.2913], ["C", "2a", 0.3692, 0.3868, 0.4125], ["C", "2a", 0.3687, 0.9564, 0.1558], ["C", "2a", 0.3828, 0.8659, 0.0504], ["H", "2a", 0.0243, 0.5738, 0.8312], ["H", "2a", 0.0524, 0.7262, 0.5714], ["H", "2a", 0.081, 0.1837, 0.9675], ["H", "2a", 0.1069, 1.0189, 0.778], ["H", "2a", 0.1252, 0.6844, 0.2587], ["H", "2a", 0.1926, 0.2392, 0.6168], ["H", "2a", 0.138, 0.416, 0.3586], ["H", "2a", 0.1444, 0.2382, 0.2022], ["H", "2a", 0.2272, 0.4167, 0.8169], ["H", "2a", 0.2567, 0.8895, 0.5608], ["H", "2a", 0.248, 0.5476, 0.4865], ["H", "2a", 0.3177, 0.6926, 0.3116], ["H", "2a", 0.3481, 0.0417, 0.4223], ["H", "2a", 0.3798, 0.3425, 0.0893], ["H", "2a", 0.4447, 0.9377, 0.2603], ["H", "2a", 0.4682, 0.484, 0.2164], ["H", "2a", 0.4778, 0.2266, 0.326], ["O", "2a", 0.4763, 0.392, 0.5194], ["N", "2a", 0.2487, 0.0868, 0.3649], ["S", "2a", 0.2081, 0.5243, 0.1146], ["Cl", "2a", 0.4794, 0.2269, 0.9152], ["F", "2a", 0.3001, 0.7984, 0.8144]], "relaxed_in": "r²SCAN+rVV10", "starting_structure": "a measured one from the Crystallography Open Database"}, "ground_state": {"method": "r²SCAN+rVV10", "program": "our DFT code", "energy_above_hull_meV_per_atom": 222, "magnetic_order": "none"}, "notes_on_the_results": {"notes": ["The basins leave out 4% of the cell, where the density is under 0.001 electrons per bohr³.", "The remaining notes are on the crystal's structure and ground state.", "Its volume ends 6% smaller than in the measured structure from which it began. The calculation leaves out thermal and zero-point expansion."]}, "run_times": {"this_property": ["Our DFT code, r²SCAN+rVV10 single point with Bader charges (80 atoms, 60 k-points): 2.4 min on 16 vCPUs (Intel Xeon)."]}}